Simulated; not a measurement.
{"formula": "EuI2·2H2O", "space_group": "C2/c", "property": "relaxed structure and formation energy", "method": {"name": "r²SCAN", "program": "dft", "known_error": "On oxides and halides in our tests, it missed measured formation enthalpies by 0.07 eV per atom and volumes by 1% on average. Its competing phases and elements may have used any of our builds. Put on one zero, their energies agreed within 0.13 meV per atom in nine of ten, but about one magnetic run in fifty ended in another state."}, "notes": ["A learned potential took the relaxation's first steps, and DFT finished it. No distortion of lower symmetry was looked for, except any that an order of spins or orbitals brings, so the crystal may be unstable against one.", "The values with spin–orbit coupling rest on a further run, with no atom moved and the spins started along c. All the others leave it out.", "The hull is built from a list of measured and predicted phases of these elements, in the same method. Most of those were relaxed by a learned potential and then loosely by DFT, which in a few left the potential's cell as it was.", "The formation energy leaves out zero-point energy, which matters with so much hydrogen.", "A label such as H1 counts that element's sites, in the structure's order.", "r²SCAN can make the volume of a compound of divalent Eu 5% too small.", "With spin–orbit coupling a gap in r²SCAN is usually too narrow, so it needn't be nearer the real one than the gap without.", "r²SCAN can choose the wrong magnetic order, or give one to a crystal that really has none."], "caution": "Some of these results are doubtful; see the notes after them.", "values": {"formation_energy_eV_per_atom": -1.342, "energy_above_hull_meV_per_atom": 0, "cohesive_energy_eV_per_atom": 3.53, "band_gap_eV": 1.54, "gap_is_direct": true, "least_direct_gap_eV": 1.54, "density_g_per_cm3": 4.58, "volume_Å3_per_atom": 17.8, "magnetic_order": "ferromagnetic", "kind_of_order_is_decided_in_this_method": false, "net_moment_μB_per_formula_unit": 7.0, "formation_energy_with_spin_orbit_eV_per_atom": -1.334, "band_gap_with_spin_orbit_eV": 1.27, "dimensions_of_bonding": 3, "is_polar": false, "nearest_neighbours_Å": {"O–H": 0.97, "H–I": 2.56, "Eu–O": 2.69}, "neighbours": {"Eu": "4 O (2 at 2.69 and 2 at 2.71 Å) and 4 I (2 at 3.35 and 2 at 3.39 Å)", "O": "2 H at 0.97 and 0.98 Å (104° apart) and 2 Eu at 2.69 and 2.71 Å (Eu–O–Eu 111°)", "H1": "1 O at 0.97 Å, facing 1 I at 2.93 Å (O–H···I 115°)", "H2": "1 O at 0.98 Å, facing 1 I at 2.56 Å (O–H···I 158°)", "I": "1 H at 2.56 Å (bonded to another atom) and 2 Eu at 3.35 and 3.39 Å (Eu–I–Eu 140°)"}, "lowest_mixture_of_other_formulas": [{"formula": "EuI2·H2O", "space_group": "Pnma", "share_of_atoms": 0.667, "formation_energy_eV_per_atom": -1.492, "structure_is_by_analogy": true}, {"formula": "H2O", "space_group": "Cmc2_1", "share_of_atoms": 0.333, "formation_energy_eV_per_atom": -1.045, "structure_is_from": "the Materials Project"}], "energy_above_that_mixture_meV_per_atom": 0}, "structure": {"cell": {"a": 10.207, "b": 7.496, "c": 8.435, "beta": 96.83}, "sites": [["Eu", "4e", 0, 0.0957, 0.25], ["O", "8f", 0.0146, 0.1918, 0.9452], ["H", "8f", 0.0658, 0.2592, 0.5869], ["H", "8f", 0.0852, 0.2772, 0.9309], ["I", "8f", 0.1994, 0.4566, 0.3162]], "relaxed_in": "r²SCAN", "before_relaxation": {"source": "a guess, made by putting other elements into another crystal's structure, and relaxing or resizing it with learned potentials", "space_group": "C2/c", "cell": {"a": 10.718, "b": 7.32, "c": 8.228, "beta": 110.09}, "sites": [["Eu", "4e", 0, 0.0962, 0.25], ["O", "8f", 0.0081, 0.2015, 0.9439], ["H", "8f", 0.0685, 0.279, 0.6191], ["H", "8f", 0.0846, 0.2801, 0.9541], ["I", "8f", 0.2038, 0.4738, 0.3355]]}}, "notes_on_the_results": {"notes": ["The lowest orders that were compared lie within 1 meV per magnetic atom of each other, so in this method the crystal would order only below about 10 K, if at all, unless other pairs of spins couple more strongly.", "Through its 4 O and 4 I, Eu shares edges with 2 Eu, and corners with 4 Eu.", "The formation energy is relative to distorted bcc Eu (antiferromagnetic in r²SCAN), O₂ molecules, H₂ molecules and solid I₂.", "Another structure of this formula, one built by analogy with a form of BaO₂H₄I₂, in space group C2/c too, lies 1 meV per atom above the crystal, which counts as a tie, and its volume is about 4% smaller.", "The magnetic order is undecided, since the lowest states are too close to rank with confidence.", "The gap depends on the order: in r²SCAN and on the same k-points, another state, with opposed spins and no net moment, has a gap that is 0.11 eV wider.", "The band gap is direct, at Γ. Both edges of the gap belong to the majority spin. The valence bands are as high at the zone-boundary point k = (1, 0, 0), to within 0.01 eV. r²SCAN puts europium's filled 4f states too high, so the real gap may be much wider than r²SCAN's. Here k is in the reciprocal axes of the conventional cell."]}, "run_times": {"relaxation_and_ground_state": ["The learned potential PET-OMat, first guess at the structure, which DFT may not use (18 atoms): 11 s on 4 vCPUs (AMD EPYC).", "r²SCAN single point, 4 runs (18 atoms, spin-polarised): from 21 s to 32 s (both of those: 36 k-points, light settings) on 4 vCPUs (Intel Xeon), summing to 1.7 min.", "r²SCAN single point, 16 runs (spin-polarised): from 6 s (18 atoms, 128 k-points, light settings) to 22 s (36 atoms, 16 k-points, light settings) on 16 vCPUs, summing to 3.6 min.", "r²SCAN relaxation, 4 runs (18 atoms, spin-polarised): from 19 s (36 k-points, 2 steps) to 59 s (30 k-points, 12 steps) on 16 vCPUs (Intel Xeon), summing to 2.6 min.", "r²SCAN single point with band energies, 3 runs (18 atoms, spin-polarised): from 5 s (24 k-points, bands at 15 k-points) to 13 s (128 k-points, bands at 76 k-points) on 16 vCPUs (AMD EPYC), summing to 27 s.", "r²SCAN+SOC single point with band energies, 2 runs (18 atoms, 24 k-points): 13 s (with a search for the band edges over many further k-points) and 14 s (bands at 15 k-points) on 16 vCPUs (AMD EPYC).", "Together these used 2.0 vCPU-hours."]}}